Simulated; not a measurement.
{"formula": "Y4ZnAl12", "space_group": "Im-3m", "property": "Bader charges", "method": {"name": "r²SCAN, with Bader's analysis of the density", "program": "our DFT code", "known_error": "In our tests on over 100 crystals, our DFT code's and VASP's mean charges of an element differed by 0.01 e in the median, and by about 0.3 e at most, in perchlorates, where our DFT code's match a calculation with all the electrons."}, "notes": ["Sites are numbered by element in the order of the structure's list, and are given only where an element's atoms differ by 0.05 e or more.", "A Bader charge is not an oxidation state: in a salt it's usually smaller, and in an alloy it also counts how the atoms share the space.", "Our own script averages the atoms' charges, and gives any maximum of the density on a bond between two like atoms of a non-metal or metalloid to those atoms.", "Electrons between the atoms, as in an electride, count as an atom's unless the density has a maximum there."], "structure": {"cell": {"a": 8.669}, "sites": [["Y", "8c", 0.25, 0.25, 0.25], ["Zn", "2a", 0, 0, 0], ["Al", "12d", 0.25, 0, 0.5], ["Al", "12e", 0.3041, 0, 0]], "relaxed_in": "r²SCAN", "starting_structure": "a calculated one from the Alexandria database"}, "values": {"mean_charges_e": {"Y": 1.38, "Zn": -1.23, "Al": -0.36}, "charges_of_unlike_sites_e": {"Al1": -0.22, "Al2": -0.5}, "mean_basin_volumes_Å3": {"Y": 16.3, "Zn": 23.7, "Al": 19.7}}, "ground_state": {"method": "r²SCAN", "program": "our DFT code", "energy_above_hull_meV_per_atom": 56, "magnetic_order": "none"}, "run_times": {"this_property": ["Our DFT code, r²SCAN single point with Bader charges (17 atoms, 7×7×7 k-mesh): 29 s on 4 vCPUs (AMD EPYC)."]}}